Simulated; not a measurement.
{"formula": "Ba3O2(AsO4)", "space_group": "Cmc2_1", "property": "effective masses", "method": {"name": "r²SCAN without spin–orbit coupling or phonons, as the bare bands' conductivity masses, averaged over each edge's carriers at 300 K", "program": "The DFT code and BoltzTraP2 26.3.1", "known_error": "We have no test on magnets or on bands as narrow as its holes', whose masses depend strongly on the functional, and whose real carriers often hop as small polarons."}, "notes": ["A carrier's mass is the harmonic mean over directions.", "The distance to the next band is the least at one k-point, among the states within 0.1 eV of the edge.", "A density-of-states mass is that of one band with both spins which would hold as many carriers.", "The moments are held in their order, which a real crystal may have lost at 300 K. Another order, even of nearly the same energy, can halve or double a heavy mass.", "Values are capped at 50 mₑ. A heavier mass is only rough, and the interpolation's noise can make it far too light.", "Coordinates of k are in the reciprocal axes of the conventional cell.", "The remaining notes are on the crystal's structure and ground state.", "Where the moments lie on non-metals, the gap in r²SCAN can be far narrower than a hybrid functional's.", "r²SCAN can choose the wrong magnetic order, or give one to a crystal that really has none."], "caution": "Some of these results are doubtful; see the notes after them.", "values": {"electron_mass_mₑ": 1.1, "electron_masses_by_direction_mₑ": {"along c": 0.36, "along a": "over 50", "along b": "over 50"}, "electron_density_of_states_mass_mₑ": 2.8, "effective_density_of_conduction_states_at_300_K_per_cm3": 1.2e+20, "conduction_bottom_at": "zone-boundary point k = (0, 0, 0.5)", "distance_to_the_next_conduction_band_of_its_spin_eV": 0.06, "distance_to_the_conduction_bottom_of_the_other_spin_eV": 3.11, "hole_mass_mₑ": 4.8, "hole_masses_by_direction_mₑ": {"along c": 1.6, "along a": "over 50", "along b": "over 50"}, "hole_density_of_states_mass_mₑ": 5.7, "effective_density_of_valence_states_at_300_K_per_cm3": 3.4e+20, "valence_top_at": "zone-boundary point k = (0, 1, 0.5)", "distance_to_the_next_valence_band_of_its_spin_eV": 0.09, "distance_to_the_valence_top_of_the_other_spin_eV": 0.45}, "structure": {"cell": {"a": 10.492, "b": 13.189, "c": 5.725}, "sites": [["Ba", "4a", 0, 0.1066, 0], ["Ba", "8b", 0.1949, 0.3903, 0.0291], ["As", "4a", 0, 0.3055, 0.5676], ["O", "4a", 0, 0.2949, 0.2725], ["O", "4a", 0, 0.4283, 0.6595], ["O", "8b", 0.131, 0.248, 0.6826], ["O", "8b", 0.161, 0.0073, 0.2672]], "relaxed_in": "r²SCAN", "starting_structure": "a calculated one from the Alexandria database"}, "ground_state": {"method": "r²SCAN", "program": "dft", "energy_above_hull_meV_per_atom": 103, "magnetic_order": "ferromagnetic", "kind_of_order_is_decided_in_this_method": false}, "notes_on_the_results": {"notes": ["Electrons, whose edge lies at the zone-boundary point k = (0, 0, 0.5): 0.36 mₑ along c, 64 along a and 160 along b, with a harmonic mean of 1.06. Their density-of-states mass, that of one band with both spins which would hold as many carriers as all their valleys do, is 2.79 mₑ. At the edge's own wavevector, the next band of its spin lies 0.10 eV higher. Among the states within 0.1 eV of the edge, that vertical distance falls to about 0.06 eV. The other spin's edge lies about 3.11 eV higher.", "The valence band comes within 0.02 eV of its top at the zone-boundary point k = (0, 0, 0.5) too.", "Holes, whose edge lies at the zone-boundary point k = (0, 1, 0.5): 1.60 mₑ along c, 160 along a and 740 along b, with a harmonic mean of 4.75. Their band comes within 0.02 eV of that edge at the zone-boundary point k = (0, 0, 0.5), where the gap counts as direct. Their density-of-states mass, that of one band with both spins which would hold as many carriers as all their valleys do, is 5.72 mₑ. At the edge's own wavevector, the next band of its spin lies 0.11 eV lower. Among the states within 0.1 eV of the edge, that vertical distance falls to about 0.09 eV. The other spin's edge lies about 0.45 eV lower.", "The gap of these bands, 0.61 eV, is well under HSE06's, 1.15, so their edges may be other states than the real ones, or have other shapes.", "The remaining notes are on the crystal's structure and ground state.", "The magnetic order is undecided, since the lowest states are too close to rank with confidence.", "A distortion to a lower symmetry strains the crystal by up to 0.4% and shifts atoms by up to 0.10 Å, which is averaged out in the structure that is given."]}, "run_times": {"this_property": ["r²SCAN single point with band energies, 6 runs (20 atoms, 112 k-points, spin-polarised): from 45 s (bands at 1 k-point) to 2.3 min (bands at 320 k-points) on 16 vCPUs (AMD EPYC), summing to 9.3 min.", "BoltzTraP2, band interpolation and Boltzmann transport (20 atoms, 9 bands, 570 irreducible k-points): 7 s on 4 vCPUs (AMD EPYC).", "Together these used 2.5 vCPU-hours."]}}